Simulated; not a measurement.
{"formula": "Ti6Fe5Ir", "space_group": "Cmmm", "property": "orbital make-up of the electronic states", "method": {"name": "r²SCAN, with Löwdin's projections of the states", "program": "our DFT code", "known_error": "In our tests on 61 crystals, our DFT code and VASP agreed within 0.05 eV on a centre and 1 point on a share nine times in ten, but another choice of orbitals often changes a share by 10 to 60% of itself, and typically moves a centre by 0.1 eV, or by 0.3 for an early metal's d and 0.7 for a metal's p."}, "notes": ["Our DFT code projects the states on free atoms' orbitals, made orthogonal by Löwdin's method, and our own script averages over energy, so counts and shares are approximate.", "A shell's centre is the mean energy of the middle 80% of its filled states, over all its element's atoms, and its marks are the means around their 10% and 90% points. Its count includes its share of the bonds, so a formally empty shell has one too.", "Energies are from the Fermi level, and states are counted down to −12 eV, or −17 for Ti 3d. A shell may have gaps between its marks, so its centre is a mean and needn't be a level. Weight in a distant band can pull a mark far out, and the centre too.", "Densities of states are of both spins, and are converged to about 5%, except beside narrow peaks and in dips. Those at the Fermi level are averaged over about 0.1 eV, so beside a steep edge they take in its tail.", "The rest of the states lies in shells that aren't named, such as most elements' outer s, or in no orbital, as between the atoms. Most metals' empty p shells aren't projected on, so their neighbours' counts and shares take in part of that weight.", "These states are calculated without spin–orbit coupling, which would split Ir 5d.", "The remaining notes are on the crystal's structure and ground state.", "r²SCAN puts the magnetic metals Cr, Fe and Co too low in energy beside many of their compounds, so one that has been made can seem unstable, most of all where that element is among its competing phases.", "r²SCAN can give a metal moments that are too large, or that the real one lacks, and can choose the wrong order."], "values": {"filled_shells": {"Ti 3d": {"electrons_per_atom": 2.9, "centre_eV": -2.22, "lower_mark_eV": -4.2, "upper_mark_eV": -0.8}, "Fe 3d": {"electrons_per_atom": 6.9, "centre_eV": -1.88, "lower_mark_eV": -3.3, "upper_mark_eV": -0.7}, "Ir 5d": {"electrons_per_atom": 8.0, "centre_eV": -3.85, "lower_mark_eV": -4.8, "upper_mark_eV": -1.9}}, "states_at_the_fermi_level_per_eV_per_atom": 0.48, "mean_states_per_eV_per_atom_in_ranges_from_the_fermi_level": {"−1.5 to 0 eV": 1.12, "−0.3 to 0 eV": 0.66, "0 to 0.3 eV": 0.44, "0 to 1.5 eV": 0.84}, "shares_at_the_fermi_level_percent": {"Fe 3d": 50, "Ti 3d": 28, "Ir 5d": 3, "the rest": 19}, "states_at_the_fermi_level_per_eV_per_atom_of_its_element": {"Ti 3d": 0.27, "Fe 3d": 0.58, "Ir 5d": 0.16}}, "structure": {"cell": {"a": 4.239, "b": 12.7, "c": 5.993}, "sites": [["Ti", "4k", 0, 0, 0.2418], ["Ti", "8n", 0, 0.3299, 0.247], ["Fe", "2b", 0.5, 0, 0], ["Fe", "4i", 0, 0.1662, 0], ["Fe", "4j", 0, 0.1665, 0.5], ["Ir", "2c", 0.5, 0, 0.5]], "relaxed_in": "r²SCAN", "starting_structure": "a calculated one from the Alexandria database"}, "ground_state": {"method": "r²SCAN", "program": "our DFT code", "energy_above_hull_meV_per_atom": 4, "magnetic_order": "ferrimagnetic"}, "notes_on_the_results": {"notes": ["Within 1.5 eV of the Fermi level the density of states, per eV and atom and averaged over about 0.1 eV, is highest (1.93) at the lower end of that range. Within 1.5 eV of the Fermi level it is lowest (0.43) at +0.10 eV."]}, "run_times": {"this_property": ["Our DFT code, r²SCAN single point with density of states (12 atoms, 486 k-points, 2,816-point k-mesh for the density of states, spin-polarised): 3.2 min on 16 vCPUs (Intel Xeon)."]}}